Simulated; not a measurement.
{"formula": "CaMgCu2Si2", "space_group": "P-3m1", "property": "relaxed structure and formation energy", "method": {"name": "r²SCAN", "program": "dft", "known_error": "On alloys and other crystals with few anions or none in our tests, it missed measured formation enthalpies by 0.05 eV per atom and volumes by 1.5% on average. Its competing phases and elements may have used any of our builds. Put on one zero, their energies agreed within 0.13 meV per atom in nine of ten, but about one magnetic run in fifty ended in another state."}, "notes": ["A learned potential took the relaxation's first steps, and DFT finished it. No distortion of lower symmetry was looked for, except any that an order of spins or orbitals brings, so the crystal may be unstable against one.", "The hull is built from a list of measured and predicted phases of these elements, in the same method. Most of those were relaxed by a learned potential and then loosely by DFT, which in a few left the potential's cell as it was.", "In our tests the cohesive energies of 22 transition metals missed by 0.4 eV per atom on average, and a compound carries its elements' errors in proportion.", "The states at the Fermi level are averaged over about 0.1 eV.", "The formation energy is relative to fcc Ca, hcp Mg, fcc Cu and diamond Si.", "Our list of phases has no other structure of this formula, so none was compared."], "structure": {"cell": {"a": 4.128, "c": 6.914}, "sites": [["Ca", "1a", 0, 0, 0], ["Mg", "1b", 0, 0, 0.5], ["Cu", "2d", "1/3", "2/3", 0.3178], ["Si", "2d", "1/3", "2/3", 0.7143]], "relaxed_in": "r²SCAN", "before_relaxation": {"source": "a calculated one from the Alexandria database", "space_group": "P-3m1", "cell": {"a": 4.156, "c": 6.944}, "sites": [["Ca", "1a", 0, 0, 0], ["Mg", "1b", 0, 0, 0.5], ["Cu", "2d", "1/3", "2/3", 0.3163], ["Si", "2d", "1/3", "2/3", 0.7176]]}}, "values": {"formation_energy_eV_per_atom": -0.32, "energy_above_hull_meV_per_atom": 85, "cohesive_energy_eV_per_atom": 3.81, "band_gap_eV": 0.0, "states_at_fermi_level_per_eV_per_atom": 0.32, "unenhanced_sommerfeld_coefficient_mJ_per_K2_per_mol_of_atoms": 0.76, "density_g_per_cm3": 4.03, "volume_Å3_per_atom": 17.01, "magnetic_order": "none", "dimensions_of_bonding": 3, "is_polar": false, "nearest_neighbours_Å": {"Cu–Si": 2.39, "Mg–Cu": 2.7, "Ca–Si": 3.1}, "neighbours": {"Ca": "6 Si at 3.10 Å, 6 Cu at 3.24 Å and 2 Mg at 3.46 Å", "Mg": "6 Cu at 2.70 Å, 6 Si at 2.81 Å and 2 Ca at 3.46 Å", "Cu": "4 Si (3 at 2.39 and 1 at 2.74 Å), 3 Mg at 2.70 Å and 3 Ca at 3.24 Å", "Si": "4 Cu (3 at 2.39 and 1 at 2.74 Å), 3 Mg at 2.81 Å and 3 Ca at 3.10 Å"}, "shortest_distances_of_other_pairs_Å": {"Cu–Cu": 3.47, "Si–Si": 3.8}, "lowest_mixture_of_other_formulas": [{"formula": "Ca2CuSi3", "space_group": "Fmmm", "share_of_atoms": 0.5, "formation_energy_eV_per_atom": -0.568, "structure_is_by_analogy": true}, {"formula": "Mg2Cu3Si", "space_group": "P6_3/mmc", "share_of_atoms": 0.5, "formation_energy_eV_per_atom": -0.241, "structure_is_from": "the Materials Project"}], "energy_above_that_mixture_meV_per_atom": 85}, "notes_on_the_results": {"notes": ["No lower state came from starting with parallel spins."]}, "run_times": {"relaxation_and_ground_state": ["The learned potential PET-MAD, first guess at the structure, which DFT may not use (6 atoms): 11 s on 4 vCPUs (AMD EPYC).", "r²SCAN single point, 5 runs (6 atoms): from 6 s (375 k-points, light settings) to 11 s (1,029 k-points) on 4 vCPUs (AMD EPYC), summing to 47 s.", "r²SCAN relaxation (6 atoms, 450 k-points, 5 steps): 15 s on 4 vCPUs (AMD EPYC).", "r²SCAN single point with band energies (6 atoms, 450 k-points, bands at 258 k-points): 19 s on 4 vCPUs (AMD EPYC).", "Together these used 6.1 vCPU-minutes."]}}